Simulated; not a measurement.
{"property": "XPS core-level shifts at a defect", "host": "zinc-blende AlAs", "formula": "AlAs", "space_group": "F-43m", "defect": "Si on a site of Al next to an interstitial H", "symbol": "Si_Al–H_i(0)", "charge": 0, "series": ["Core-level shifts of Si in zinc-blende AlAs", "Core-level shifts of the host's atoms around a guest on a site of Al next to an interstitial H in zinc-blende AlAs"], "method": "Every value is calculated by DFT, and not measured, in the plane-wave PAW program VASP 6.6.1. The cell has 216 sites, on a lattice from r²SCAN in our DFT code, with one mean-value k-point, a cutoff of 320 eV and the PAW files Al_GW, As_GW, H and Si_GW. The start is the lowest state of this charge in an earlier search of many sites, shapes and spins, in r²SCAN and HSE06. Its relaxation is in the meta-GGA r²SCAN, as a closed shell. That state's bonds, charges and core levels are used to choose at most three atoms, within 5.5 Å of the defect. On that structure, r²SCAN, the screened hybrid HSE06 and the GGA PBEsol give each one's binding energy as the difference of two total energies (ΔSCF), without and with a whole core hole. Its electron leaves the cell, the valence electrons relax, and the atoms and the other core electrons are held. The hole has no spin, and there is no spin–orbit coupling. Such an energy holds a constant of the PAW file, so only its shift is given, from a reference in the same supercell. Our own code aligns each cell with the perfect one by its far atoms' core levels, and takes out the potential of a charged defect's images, as Kumagai and Oba's point charges (Phys. Rev. B 89, 195205) in the crystal's calculated static permittivity. Bader charges are from critic2, with the smooth valence density summed in the whole density's basins, so they can differ from all-electron ones. The warm-ups start from neutral atoms' density, which in a charged cell draws a harmless warning from VASP's mixer (BRMIX).", "definitions": "A positive shift is to a higher binding energy. It's that between two peaks of one sample, with one Fermi level, in the limit of few defects. A defect that moves the Fermi level also moves all the peaks together, which isn't counted. A charged defect's own potential is counted, with no screening by free carriers or by a nearby defect of the other sign. The initial-state part is from the Kohn–Sham core level in the ground state, and the screening part is the rest, which is negative where the electrons screen the hole better than at the reference. The final state is the one that an SCF with a closed shell reached, and there are no satellites, widths or intensities. Few atoms lie beside a dilute defect, so a shift doesn't show that its peak could be seen. A small v is a vacancy.", "lab_check": "This method missed its lab check, whose mark was a mean miss of 25%. On 36 shifts of a host's atom with one or two known bonds changed, r²SCAN's mean miss was 0.63 eV, or 56% of the measured shifts' mean size (59% in HSE06 and 52% in PBEsol). Of the 34 that were measured at 0.3 eV or more, it gave 33 the right sign and 1 almost no shift, but it gave the smaller shift of Si–H in silicon the wrong sign. All are lines of O, C, Si, Ge or As, so no metal's line was checked, and none was measured at a lone defect in a bulk crystal. They are of the same bond at a surface, at an interface or in a film, where its strain, screening and charge differ. Our shift was too large in 13 of the 14 where our defect was charged (mostly O–H), and too small in 15 of the 22 where it was neutral. On 6 shifts between two forms of a guest, mostly in heavily doped or implanted samples, r²SCAN's mean miss was 2.55 eV (89%), with every sign right. Most of that miss is from two shifts in SiO₂ between forms of opposite charge, which it made about 2.5 times too large.", "known_error": "In our tests in r²SCAN, a cell about twice as large moved 35 shifts at 16 charged defects by a mean 0.02 eV (1.5% of their mean size) and at most 0.08, and 12 shifts at 6 neutral ones by a mean 0.04 eV (6%) and at most 0.15, at a deep defect in silicon. A cutoff of 600 eV with harder PAW files for the light elements moved 20 shifts by a mean 0.01 eV (0.7%). Like atoms' core levels in the perfect cells differ by up to 0.04 eV, and mostly by under 0.01, so a shift of under 0.1 eV means little. Searching 61 defects again, with three times the random moves, found a lower state at 7 of their 183 stable charges (4%).", "notes": ["H has no core level.", "With one k-point, atoms that should be alike beside a deep defect in silicon can differ in their places and shifts, and the most shifted of them is the one given. This host has shown the same error.", "In our tests on a few gas molecules, the frozen core of this PAW file for Si made Si 2p shifts about 10% larger than all-electron ΔSCF's in PySCF with bonds to F or Cl, and about 20% with bonds to O.", "This PAW file for As freezes the shallow 3d shell that holds the hole, which can put its shifts off, above all beside O or F. "], "lines": [{"line": "Si 2p", "atom": "Si2", "which": "the defect's own Si", "neighbours_in_r²SCAN": "1 H at 1.55 Å and 4 As at 2.39 to 2.84 Å", "against": "the line of Si_Al(+1) in the same crystal", "note": "With the hole in the reference the far atoms feel only part of the charge that they do of a hole in the perfect crystal (72% in r²SCAN). So some charge may have fallen towards that hole, or another final state may lie close by, and this shift is less sure.", "shift_eV": {"r²SCAN": -0.76, "HSE06": -0.74, "PBEsol": -0.73}, "agreement_between_methods": "The three methods agree on the sign. They span 0.03 eV, or 4% of their mean size.", "parts_in_r²SCAN_eV": {"initial_state": -0.83, "screening": 0.07}, "alignment_and_images_included_in_r²SCAN_eV": -0.22, "reference_sites_in_r²SCAN": [{"neighbours": "4 As at 2.40 Å"}]}, {"line": "As 3d", "atom": "As5", "which": "the As whose bonds the defect changes most, or one of several such, which is on or near a site of its own, 2.4 Å from the nearest part of the defect", "neighbours_in_r²SCAN": "1 Si at 2.39 Å and 3 Al at 2.47 Å", "against": "the line of As in the perfect crystal", "shift_eV": {"r²SCAN": 0.24, "HSE06": 0.25, "PBEsol": 0.21}, "agreement_between_methods": "The three methods agree on the sign. They span 0.04 eV, or 17% of their mean size.", "parts_in_r²SCAN_eV": {"initial_state": 0.32, "screening": -0.08}, "alignment_and_images_included_in_r²SCAN_eV": 0.01, "reference_sites_in_r²SCAN": [{"neighbours": "4 Al at 2.46 Å", "Bader_charge_e": -1.99}]}, {"line": "As 3d", "atom": "As9", "which": "of the As at and around the defect, the one with the largest negative initial-state shift, which is on or near a site of its own, 2.8 Å from the nearest part of the defect", "neighbours_in_r²SCAN": "3 Al at 2.46 Å and 1 Si at 2.84 Å", "against": "the line of As in the perfect crystal", "shift_eV": {"r²SCAN": -0.37, "HSE06": -0.38, "PBEsol": -0.34}, "agreement_between_methods": "The three methods agree on the sign. They span 0.04 eV, or 11% of their mean size.", "parts_in_r²SCAN_eV": {"initial_state": -0.22, "screening": -0.15}, "alignment_and_images_included_in_r²SCAN_eV": 0.01, "reference_sites_in_r²SCAN": [{"neighbours": "4 Al at 2.46 Å", "Bader_charge_e": -1.99}]}], "structure_in_r²SCAN": {"shape": "One H lies between the sites, with 1 Si at 1.55 Å, 3 Al at 2.55 to 2.56 Å and 6 As at 2.75 to 3.01 Å. One Si lies 0.64 Å from a 4-fold site of Al, with 1 H at 1.55 Å and 4 As at 2.39 to 2.84 Å. Those two atoms are 1.55 Å apart.", "largest_force_eV_per_Å": 0.02, "triplet_above_the_closed_shell_at_this_structure_and_k_point_eV": 2.09, "nearest_and_most_shifted_atoms": {"columns": "atom, x, y and z (Å from the defect's middle), and initial-state shift (eV; Al 2p, As 3d and Si 2p) from its own site in the perfect crystal, or for one of the defect's own atoms from its reference", "rows": ["H1 0.447 -0.446 0.447 –", "Si2 -0.447 0.447 -0.447 -0.83", "As3 0.619 2.296 0.619 +0.31", "As4 -2.296 -0.620 0.622 +0.32", "As5 0.623 -0.619 -2.296 +0.32", "Al6 2.019 0.810 2.018 +0.00", "Al7 -0.810 -2.020 2.019 +0.00", "Al8 2.019 -2.020 -0.811 +0.00", "As9 -2.084 2.083 -2.084 -0.22", "As10 0.596 -0.598 3.450 +0.00", "As11 3.451 -0.598 0.595 +0.00", "As12 0.596 -3.452 0.596 +0.00", "Al13 -0.862 3.687 2.023 +0.06", "Al14 -0.861 -2.023 -3.688 +0.06", "Al15 -3.688 -2.023 -0.861 +0.06", "Al16 2.024 3.687 -0.862 +0.06", "Al17 -3.592 3.592 -0.860 -0.07", "Al18 -0.859 3.591 -3.593 -0.07", "Al19 -3.593 0.859 -3.593 -0.08"]}, "references": {"Si_Al(+1)": "One Si lies on a 4-fold site of Al, with 4 As at 2.40 Å."}, "primitive_cell_Å": ["2.8394 -2.8394 0.0000", "-2.8394 0.0000 -2.8393", "2.8394 2.8394 0.0000"], "supercell_matrix": [[-3, -6, -3], [-3, 0, 3], [-3, 0, -3]], "nearest_image_Å": 17}, "run_times": ["r²SCAN relaxation in VASP, with core levels and a triplet's single point, 2 runs (216 to 217 atoms): 1,108 to 1,244 s each on 16 vCPUs (AMD EPYC).", "r²SCAN relaxation of the perfect cell in VASP, with core levels (216 atoms): 472 s on 16 vCPUs (AMD EPYC).", "r²SCAN single point in VASP, and its Bader charges in critic2, 3 runs (216 to 217 atoms): 317 to 383 s each on 16 vCPUs (AMD EPYC).", "r²SCAN single points without a core hole and with each, in VASP, from a semilocal warm-up, 3 runs (216 to 217 atoms): 664 to 2,345 s each on 16 vCPUs (AMD EPYC).", "HSE06 single point without a core hole, in VASP, from a semilocal warm-up, 3 runs (216 to 217 atoms): 947 to 1,434 s each on 16 vCPUs (AMD EPYC, Intel Xeon).", "HSE06 single point with a core hole, in VASP, from a semilocal warm-up, 5 runs (216 to 217 atoms): 1,430 to 1,789 s each on 16 vCPUs (AMD EPYC).", "PBEsol single points without a core hole and with each, in VASP, from a semilocal warm-up, 3 runs (216 to 217 atoms): 293 to 559 s each on 16 vCPUs (AMD EPYC).", "PBEsol single point without a core hole, in VASP, from a semilocal warm-up (216 atoms): 310 s on 16 vCPUs (AMD EPYC)."]}